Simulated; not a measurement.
{"formula": "YRh3B", "space_group": "Pm-3m", "property": "Raman spectrum", "method": {"name": "harmonic modes at Γ, from force constants by displacements in r²SCAN", "program": "The DFT code, with our own scripts for the modes and their symmetries", "known_error": "In our tests on 8 metals, half of 23 measured Raman lines were met within 2.1%, but three were 13 to 15% off."}, "notes": ["Scattering by magnons is left out.", "The k-points can move a metal's low modes far: in our tests a denser mesh raised one by half in one metal, and made a large imaginary one real in another."], "caution": "The crystal's structure or ground state is in some doubt; see the notes after the results.", "structure": {"cell": {"a": 4.175}, "sites": [["Y", "1a", 0, 0, 0], ["Rh", "3c", 0, 0.5, 0.5], ["B", "1b", 0.5, 0.5, 0.5]], "relaxed_in": "r²SCAN", "starting_structure": "a measured one from the Crystallography Open Database"}, "values": {"lines_allowed_by_symmetry": 0, "strongest_line_cm-1": null, "strongest_line_percent_of_area": null, "strongest_line_efficiency_1e-9_per_cm_per_sr": 0, "total_efficiency_1e-9_per_cm_per_sr": 0, "lines": [], "optical_modes_by_where_symmetry_allows_them": {"infrared": "3T1u", "neither Raman nor infrared": "T2u"}}, "ground_state": {"method": "r²SCAN", "program": "dft", "energy_above_hull_meV_per_atom": 0, "magnetic_order": "ferromagnetic", "kind_of_order_is_decided_in_this_method": false}, "notes_on_the_results": {"notes": ["There is no first-order Raman line. Weaker scattering by pairs of phonons isn't calculated.", "A separate calculation of its harmonic spectrum, by frozen waves, found no imaginary mode at its own wavevectors.", "The remaining notes are on the crystal's structure and ground state.", "The magnetic order is undecided, since the lowest states are too close to rank with confidence. DFT often gives a metal weak moments that the real one lacks, so this one's may not be real."]}, "run_times": {"this_property": ["r²SCAN finite-difference Γ-point phonons with their ground state (5 atoms, 1,372 k-points, spin-polarised): 63 s on 16 vCPUs (AMD EPYC)."]}}